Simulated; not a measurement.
{"formula": "Cr2O3", "space_group": "R-3c", "property": "the optical frequencies, with the atoms that move in each", "method": {"name": "lattice dynamics at Γ, starting from the crystal as relaxed in r²SCAN+D4", "program": "our DFT code", "run_in": "r²SCAN+D4", "as_run": ["Our DFT code calculated the vibrations at Γ from displacements in r²SCAN+D4, for the relaxed crystal, in its magnetic order."], "in_general": "The harmonic frequencies at the zone centre of the primitive cell are calculated in the ground state's own method and magnetic order, for a metal or an insulator. They leave out the longitudinal shift, anharmonicity and the rest of the zone, so they can't show that a crystal is stable. Against 15 or more crystals' measurements, r²SCAN's and HSE06's highest frequency was typically 2 or 3% off, more if soft. Our DFT code gives the force constants, or VASP the forces on displaced atoms, from which our own scripts take them. The scripts impose the crystal's symmetry and the acoustic sum rule, and find the modes."}, "notes": ["Our DFT code calculated the vibrations at Γ from displacements in r²SCAN+D4, for the relaxed crystal, in its magnetic order."], "values": {"lowest_optical_vibration_at_Γ_in_cm⁻¹": 261, "highest_vibration_at_Γ_without_the_longitudinal_shift_in_cm⁻¹": 680}, "structure": {"cell": {"a": 4.929, "c": 13.605}, "sites": [["Cr", "12c", 0, 0, 0.1531], ["O", "18e", 0.3078, 0, 0.25]], "relaxed_in": "r²SCAN+D4", "starting_structure": "a measured one from the Crystallography Open Database"}, "notes_on_the_results": {"notes": ["Optical vibrations at Γ in cm⁻¹, each with the element that has the largest share of its kinetic energy: 261 (96% Cr), 288 (92% Cr), 288 (×2, 88% Cr), 305 (×2, 96% Cr), 349 (×2, 56% O), 394 (×2, 62% Cr), 407 (84% O), 425 (99% Cr), 447 (×2, 94% O), 463 (96% O), 522 (×2, 99% O), 532 (×2, 79% O), 536 (84% O), 539 (92% O), 611 (×2, 94% O), 623 (99% O), 624 (×2, 91% O), 680 (100% O). In a polar crystal these are the transverse frequencies.", "Each element's frequency in cm⁻¹, if one of its atoms moved in every primitive cell, all in step, with the other atoms held, as a root mean square over sites and directions: Cr 331 and O 515. The root mean square of all the frequencies at Γ, with the three acoustic ones as zero, is 450 cm⁻¹."]}, "run_times": {"this_calculation": ["Our DFT code, r²SCAN+D4 finite-difference Γ-point phonons with their ground state (10 atoms, 196 k-points, spin-polarised): 1.7 min on 16 vCPUs (Intel Xeon)."]}}